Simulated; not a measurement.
{"formula": "BaCaAsF", "space_group": "P4/nmm", "property": "effective masses", "method": {"name": "r²SCAN+rVV10 without spin–orbit coupling or phonons, as the bare bands' conductivity masses, averaged over each edge's carriers at 300 K", "program": "The DFT code and BoltzTraP2 26.3.1", "known_error": "We have no test on bands as narrow as its holes', whose masses depend strongly on the functional, and whose real carriers often hop as small polarons, while in our tests the electrons' masses of 12 semiconductors were 8% off HSE06's."}, "notes": ["A carrier's mass is the harmonic mean over directions.", "The distance to the next band is the least at one k-point, among the states within 0.1 eV of the edge.", "Spin–orbit coupling splits a degenerate valence top, and can make the holes' density-of-states mass lighter.", "Values are capped at 50 mₑ. A heavier mass is only rough, and the interpolation's noise can make it far too light.", "The remaining notes are on the crystal's structure and ground state.", "The gap in r²SCAN+rVV10 is typically 20 to 30% too narrow, by our tests."], "values": {"electron_mass_mₑ": 0.96, "electron_masses_by_direction_mₑ": {"in the ab plane": 1.1, "along c": 0.78}, "electron_density_of_states_mass_mₑ": 1.5, "effective_density_of_conduction_states_at_300_K_per_cm3": 4.7e+19, "conduction_bottom_at": "M", "distance_to_the_next_conduction_band_eV": 0.0, "hole_mass_mₑ": 4.6, "hole_masses_by_direction_mₑ": {"in the ab plane": 3.1, "along c": "over 50"}, "hole_density_of_states_mass_mₑ": 9.4, "effective_density_of_valence_states_at_300_K_per_cm3": 7.3e+20, "valence_top_at": "Z", "distance_to_the_next_valence_band_eV": 0.0}, "structure": {"origin_choice": 2, "cell": {"a": 4.746, "c": 9.325}, "sites": [["Ba", "2c", 0.25, 0.25, 0.3706], ["Ca", "2a", 0.75, 0.25, 0], ["As", "2c", 0.25, 0.25, 0.8191], ["F", "2b", 0.75, 0.25, 0.5]], "relaxed_in": "r²SCAN+rVV10", "starting_structure": "a calculated one from the Alexandria database"}, "ground_state": {"method": "r²SCAN+rVV10", "program": "dft", "energy_above_hull_meV_per_atom": 70, "magnetic_order": "none"}, "notes_on_the_results": {"notes": ["Two bands meet at the conduction bottom, to within 5 meV.", "Holes, whose edge lies at Z: 3.13 mₑ in the ab plane and 74 along c, with a harmonic mean of 4.60. Their density-of-states mass, with all bands and valleys, is 9.42 mₑ. Two bands meet at the edge, to within 5 meV."]}, "run_times": {"this_property": ["r²SCAN+rVV10 single point with band energies (8 atoms, 75 k-points, bands at 40 k-points): 7 s on 4 vCPUs (AMD EPYC).", "r²SCAN+rVV10 single point with band energies, 4 runs (8 atoms, 75 k-points): from 7 s (bands at 215 k-points) to 12 s (bands at 320 k-points) on 16 vCPUs (AMD EPYC), summing to 36 s.", "BoltzTraP2, band interpolation and Boltzmann transport (8 atoms, 6 bands, 461 irreducible k-points): 5 s on 4 vCPUs (AMD EPYC).", "Together these used 10 vCPU-minutes."]}}